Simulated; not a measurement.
{"formula": "Li3Tb2DyS6", "space_group": "C2/m", "property": "electric field gradients and quadrupole couplings", "method": {"name": "r²SCAN", "program": "our DFT code", "known_error": "In our tests on 74 crystals, 83 quadrupole couplings of various elements lay typically 10% from the measured ones, and within 25% four times in five, though small ones can be far off."}, "notes": ["The gradients are for atoms at rest. Vzz is the tensor's principal value of largest size. A coupling is the size of eQVzz/h, for the isotope's tabulated quadrupole moment Q (Stone, IAEA, INDC(NDS)-0833, 2021). A site's number counts its element's sites in the structure's order.", "Any hyperfine field from the 4f moments of Tb and Dy is left out.", "The remaining notes are on the crystal's structure and ground state.", "Tb and Dy are calculated as trivalent, with their 4f electrons held in the core, so those moments and levels are left out. Their PAW files are pslibrary's, regenerated with an added f projector that was set by agreement with VASP.", "The gap in r²SCAN is usually too narrow, but the 4f levels that are left out, above all Pr's and Tb's, can really lie inside a wide gap, and make the real one narrower still."], "structure": {"cell": {"a": 6.785, "b": 11.753, "c": 6.576, "beta": 110.11}, "sites": [["Li", "2a", 0, 0, 0], ["Li", "4g", 0, 0.3337, 0], ["Tb", "4h", 0, 0.1667, 0.5], ["Dy", "2d", 0, 0.5, 0.5], ["S", "4i", 0.2513, 0, 0.75], ["S", "8j", 0.2494, 0.334, 0.7502]], "relaxed_in": "r²SCAN", "starting_structure": "a calculated one from the Alexandria database"}, "values": {"sites": {"Li1": {"Vzz_1e21_V_per_m2": 0.024, "asymmetry": 0.29, "Vzz_axis": "at 58° to its shortest bond (to S)", "isotope": "7Li", "quadrupole_coupling_size_MHz": 0.023, "highest_NQR_line_MHz": 0.012}, "Li2": {"Vzz_1e21_V_per_m2": 0.022, "asymmetry": 0.17, "Vzz_axis": "at 55° to its shortest bond (to S)", "isotope": "7Li", "quadrupole_coupling_size_MHz": 0.021, "highest_NQR_line_MHz": 0.011}, "Tb": {"Vzz_1e21_V_per_m2": null}, "Dy": {"Vzz_1e21_V_per_m2": null}, "S1": {"Vzz_1e21_V_per_m2": -0.3, "asymmetry": 0.2, "isotope": "33S", "quadrupole_coupling_size_MHz": 0.505, "highest_NQR_line_MHz": 0.254}, "S2": {"Vzz_1e21_V_per_m2": -0.29, "asymmetry": 0.24, "isotope": "33S", "quadrupole_coupling_size_MHz": 0.481, "highest_NQR_line_MHz": 0.243}}}, "ground_state": {"method": "r²SCAN", "program": "our DFT code", "energy_above_hull_meV_per_atom": 0, "magnetic_order_without_4f_moments": "none"}, "notes_on_the_results": {"notes": ["In 10²¹ V/m², Vzz comes out as +2.22 (asymmetry 0.01) at Tb and +1.91 (asymmetry 0.03) at Dy. That isn't given as a value, since the 4f electrons are frozen as a round shell, which leaves out their own gradient."]}, "run_times": {"this_property": ["Our DFT code, r²SCAN single point with electric field gradients (12 atoms, 180 k-points): 18 s on 4 vCPUs (Intel Xeon)."]}}